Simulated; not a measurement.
{"formula": "HgIn6Te4", "space_group": "P-1", "property": "band gap", "method": {"name": "HSE06, without phonons or spin–orbit coupling, but for the values that name the coupling", "program": "dft", "known_error": "In our tests HSE06 closed several narrow gaps, of up to 0.3 eV, and an optical one of 0.75 eV. A zero can also be false where the real crystal has a lower symmetry."}, "notes": ["The calculation keeps the crystal's symmetry, so it could miss a gap that needs orbitals or charges to order, or atoms to pair."], "values": {"band_gap_eV": 0.0, "band_gap_with_spin_orbit_eV": 0.0}, "structure": {"cell": {"a": 6.362, "b": 6.349, "c": 8.645, "alpha": 95.02, "beta": 103.96, "gamma": 95.98}, "sites": [["Hg", "1a", 0, 0, 0], ["In", "2i", 0.1989, 0.9772, 0.3382], ["In", "2i", 0.315, 0.5261, 0.6685], ["In", "2i", 0.3175, 0.6836, 0.014], ["Te", "2i", 0.1857, 0.4732, 0.308], ["Te", "2i", 0.319, 0.036, 0.7001]], "relaxed_in": "r²SCAN+rVV10", "starting_structure": "a calculated one from the Alexandria database"}, "ground_state": {"method": "r²SCAN+rVV10", "program": "dft", "energy_above_hull_meV_per_atom": 98, "band_gap_eV": 0.0, "band_gap_with_spin_orbit_eV": 0.0, "magnetic_order": "none"}, "notes_on_the_results": {"notes": ["When HSE06 is made self-consistent with spin–orbit coupling, there is still no gap."]}, "run_times": {"this_property": ["HSE06 single point with band energies (11 atoms, 60 k-points, bands at 10 k-points): 2.5 min on 32 vCPUs (AMD EPYC).", "r²SCAN+SOC single point with band energies (11 atoms, 96 k-points, with a search for the band edges over many further k-points): 2.0 min on 16 vCPUs (AMD EPYC).", "HSE06+SOC single point with band energies (11 atoms, 60 k-points, bands at 5 k-points): 4.1 h on 16 vCPUs (AMD EPYC).", "r²SCAN single point (11 atoms, 30 k-points): 14 s on 4 vCPUs (AMD EPYC).", "r²SCAN single point (11 atoms, 280 k-points): 31 s on 16 vCPUs (AMD EPYC).", "r²SCAN single point with band energies (11 atoms, 144 k-points, bands at 370 k-points): 28 s on 16 vCPUs (AMD EPYC).", "Together these used 67 vCPU-hours."]}}